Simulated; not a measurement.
{"formula": "Sr3NiAg", "space_group": "C2/m", "property": "relaxed structure and formation energy", "method": {"name": "r²SCAN", "program": "dft", "known_error": "On layered and molecular crystals in our tests, it missed measured formation enthalpies by 0.09 eV per atom on average, and without dispersion forces made volumes 4% too large. Its competing phases and elements may have used any of our builds. Put on one zero, their energies agreed within 0.13 meV per atom in nine of ten, but about one magnetic run in fifty ended in another state."}, "notes": ["The hull is built from a list of measured and predicted phases of these elements, in the same method. Most of those were relaxed by a learned potential and then loosely by DFT, which in a few left the potential's cell as it was.", "In our tests the cohesive energies of 22 transition metals missed by 0.4 eV per atom on average, and a compound carries its elements' errors in proportion.", "The states at the Fermi level are averaged over about 0.1 eV.", "A label such as Sr1 counts that element's sites, in the structure's order.", "The formation energy is relative to fcc Sr (ferromagnetic in r²SCAN, unlike the real metal; the moments lower that metal by about 8 meV per Sr atom), ferromagnetic fcc Ni and fcc Ag.", "Our list of phases has no other structure of this formula, so none was compared."], "caution": "Some of these results are doubtful; see the notes after them.", "structure": {"cell": {"a": 18.255, "b": 4.177, "c": 9.503, "beta": 100.22}, "sites": [["Sr", "4i", 0.0624, 0, 0.3357], ["Sr", "4i", 0.2227, 0, 0.7086], ["Sr", "4i", 0.394, 0, 0.0419], ["Ni", "4i", 0.2352, 0, 0.0307], ["Ag", "4i", 0.4297, 0, 0.3986]], "relaxed_in": "r²SCAN", "before_relaxation": {"source": "a calculated one from the Alexandria database", "space_group": "C2/m", "cell": {"a": 17.545, "b": 4.274, "c": 9.184, "beta": 92.49}, "sites": [["Sr", "4i", 0.0536, 0, 0.3173], ["Sr", "4i", 0.2372, 0, 0.7011], ["Sr", "4i", 0.3927, 0, 0.052], ["Ni", "4i", 0.2291, 0, 0.0373], ["Ag", "4i", 0.4117, 0, 0.4176]]}}, "values": {"formation_energy_eV_per_atom": -0.086, "energy_above_hull_meV_per_atom": 48, "cohesive_energy_eV_per_atom": 2.67, "band_gap_eV": 0.0, "states_at_fermi_level_per_eV_per_atom": 0.73, "unenhanced_sommerfeld_coefficient_mJ_per_K2_per_mol_of_atoms": 1.71, "density_g_per_cm3": 4.0, "volume_Å3_per_atom": 35.65, "magnetic_order": "ferromagnetic", "kind_of_order_is_decided_in_this_method": false, "net_moment_μB_per_formula_unit": 0.31, "dimensions_of_bonding": 2, "is_polar": false, "nearest_neighbours_Å": {"Ni–Ni": 2.26, "Sr–Ni": 2.88, "Ag–Ag": 2.92, "Sr–Ag": 3.26}, "neighbours": {"Sr1": "4 Ag (2 at 3.26 and 2 at 3.33 Å) and 4 Sr at 4.18 Å", "Sr2": "3 Ni (1 at 3.03 and 2 at 3.23 Å), 2 Ag at 3.48 Å and 6 Sr (3 at 4.04 and 3 at 4.18 Å)", "Sr3": "3 Ni (1 at 2.88 and 2 at 3.13 Å) and 1 Ag at 3.34 Å", "Ni": "2 Ni at 2.26 Å (135° apart) and 6 Sr at 2.88 to 3.23 Å", "Ag": "1 Ag at 2.92 Å and 7 Sr at 3.26 to 3.48 Å"}, "lowest_mixture_of_other_formulas": [{"formula": "Sr5Ag2", "space_group": "C2/c", "share_of_atoms": 0.583, "formation_energy_eV_per_atom": -0.168, "structure_is_from": "Alexandria"}, {"formula": "Sr2Ni3", "space_group": "P-3m1", "share_of_atoms": 0.333, "formation_energy_eV_per_atom": -0.048, "structure_is_from": "OQMD"}, {"formula": "Sr3Ag2", "space_group": "R-3", "share_of_atoms": 0.083, "formation_energy_eV_per_atom": -0.236, "structure_is_from": "the Materials Project"}], "energy_above_that_mixture_meV_per_atom": 48}, "notes_on_the_results": {"notes": ["DFT reaches this structure both by itself and after a learned potential has taken the relaxation's first steps. No distortion of lower symmetry was looked for, except any that an order of spins or orbitals brings, so the crystal may be unstable against one.", "The crystal's relaxation moved far from the starting structure.", "The strongest bonds, judged by their lengths, form layers, and the shortest contact between those is Sr–Sr at 4.09 Å.", "The magnetic order is undecided, since the lowest states are too close to rank with confidence. DFT often gives a metal weak moments that the real one lacks, so this one's may not be real.", "The Sr–Sr contact of 4.09 Å isn't counted as a bond, but is at most 5% longer than the bonds in Sr metal, so the crystal's bonding may well be three-dimensional after all."]}, "run_times": {"relaxation_and_ground_state": ["The learned potential PET-OMat, first guess at the structure, which DFT may not use (10 atoms): 11 s on 4 vCPUs (AMD EPYC).", "r²SCAN single point, 3 runs (10 atoms): from 19 s (150 k-points, light settings) to 61 s (36 k-points, spin-polarised) on 4 vCPUs (AMD EPYC), summing to 2.1 min.", "r²SCAN single point, 17 runs (spin-polarised, light settings): from 22 s (10 atoms, 150 k-points) to 3.0 min (20 atoms, 80 k-points) on 16 vCPUs (AMD EPYC), summing to 18 min.", "r²SCAN relaxation, 7 runs (spin-polarised): from 19 s (10 atoms, 60 k-points, 2 steps) to 2.0 min (20 atoms, 144 k-points, 3 steps) on 16 vCPUs (AMD EPYC), summing to 6.9 min.", "r²SCAN single point, 5 runs (spin-polarised, light settings): from 3.3 min (20 atoms, 75 k-points) to 5.0 min (10 atoms, 150 k-points) on 16 vCPUs (AMD EPYC), summing to 21 min.", "r²SCAN single point (40 atoms, 48 k-points, spin-polarised, light settings): 75 min on 32 vCPUs (Intel Xeon).", "r²SCAN single point with band energies (10 atoms, 288 k-points, bands at 204 k-points, spin-polarised): 72 s on 16 vCPUs (AMD EPYC).", "Together these used 52 vCPU-hours."]}}